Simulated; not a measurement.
{"formula": "Cs2PbZn2Se4", "space_group": "C2/m", "property": "electric field gradients and quadrupole couplings", "method": {"name": "r²SCAN+rVV10", "program": "dft", "known_error": "In our tests on 74 crystals, 83 quadrupole couplings of various elements lay typically 10% from the measured ones, and within 25% four times in five, though small ones can be far off."}, "notes": ["The gradients are for atoms at rest. Vzz is the tensor's principal value of largest size. A coupling is the size of eQVzz/h, for the isotope's tabulated quadrupole moment Q (Stone, IAEA, INDC(NDS)-0833, 2021). A site's number counts its element's sites in the structure's order.", "Spin–orbit coupling is left out, which can move the gradients at and beside Pb. In our tests it moved some heavy elements' by next to nothing, and Bi's in Bi₂Se₃ by over half.", "We haven't compared a gradient at Pb with measurement, so the known error doesn't cover it.", "The remaining notes are on the crystal's structure and ground state.", "Without spin–orbit coupling, the gap in r²SCAN+rVV10 of a compound of Pb, Bi or Po can be far wider than the real one, as it is in PbTe and Bi₂Te₃.", "With spin–orbit coupling a gap in r²SCAN+rVV10 is usually too narrow, so it needn't be nearer the real one than the gap without."], "structure": {"cell": {"a": 16.297, "b": 4.223, "c": 8.365, "beta": 109.58}, "sites": [["Cs", "4i", 0.1312, 0, 0.5367], ["Pb", "2a", 0, 0, 0], ["Zn", "4i", 0.3283, 0, 0.0289], ["Se", "4i", 0.2049, 0, 0.1532], ["Se", "4i", 0.4707, 0, 0.2378]], "relaxed_in": "r²SCAN+rVV10", "starting_structure": "a calculated one from the Alexandria database"}, "values": {"sites": {"Cs": {"Vzz_1e21_V_per_m2": -5.63, "asymmetry": 0.37, "isotope": "133Cs", "quadrupole_coupling_size_MHz": 0.467, "highest_NQR_line_MHz": 0.099}, "Pb": {"Vzz_1e21_V_per_m2": 27.9, "asymmetry": 0.05}, "Zn": {"Vzz_1e21_V_per_m2": -3.74, "asymmetry": 0.46, "Vzz_axis": "towards a neighbouring Se", "isotope": "67Zn", "quadrupole_coupling_size_MHz": 11.0, "highest_NQR_line_MHz": 3.19}, "Se1": {"Vzz_1e21_V_per_m2": -7.99, "asymmetry": 0.56}, "Se2": {"Vzz_1e21_V_per_m2": 11.3, "asymmetry": 0.4}}}, "ground_state": {"method": "r²SCAN+rVV10", "program": "dft", "energy_above_hull_meV_per_atom": 18, "magnetic_order": "none"}, "run_times": {"this_property": ["r²SCAN+rVV10 single point with electric field gradients (9 atoms, 160 k-points): 10 s on 16 vCPUs (Intel Xeon)."]}}